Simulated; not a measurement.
{"formula": "FeO(OH)", "space_group": "Pnma", "property": "surface energy and band edges", "of": {"face": "(0 0 1)", "termination": "H, with half a plane of O at 0.45 Å, half a plane of O at 0.93 Å and Fe at 1.59 Å beneath it as cut"}, "method": {"name": "r²SCAN+U (U = 2.5 eV on Fe) on a slab, with HSE06 for the band edges that are marked so", "program": "dft", "known_error": "Magnets with a gap are untested, and on ten faces of other crystals ionisation energies were on average 0.8 eV too low in r²SCAN and 0.4 eV off in HSE06, and up to 1.7 and 1.1 too low. No slab in those tests had a U."}, "notes": ["The slab was started in the crystal's magnetic order, and no other was tried at the face.", "The band edges are the crystal's own, and leave out the face's states in the gap.", "The moments are sizes, for each element's outermost atoms, however deep those lie. Each is within a sphere whose radius is about 0.4 of its atom's shortest bond, so a change in that bond at the face changes the value by that alone.", "The cut isn't flat, but goes round some atoms.", "The cut breaks 6.6 Fe–O (1.93 Å) bonds per nm², besides 13.2 O–H (1.79 Å) contacts, for the two new faces together.", "With a U, the d or f electrons at a face may have several states, and no other was sought.", "The slab is bare and stoichiometric. A learned potential (PET-OMat) chose its cut and starting positions, from which r²SCAN+U relaxed it, with its middle held. A reconstruction may have been missed.", "The remaining notes are on the crystal's structure and ground state.", "In our tests on oxides, the gap in r²SCAN with a U missed measured ones by 0.5 eV on average, and was about as often too wide as too narrow.", "r²SCAN+U can choose the wrong magnetic order, or give one to a crystal that really has none."], "structure": {"cell": {"a": 9.986, "b": 3.027, "c": 4.615}, "sites": [["Fe", "4c", 0.1464, 0.25, 0.0522], ["O", "4c", 0.3013, 0.25, 0.8001], ["O", "4c", 0.4458, 0.25, 0.3038], ["H", "4c", 0.414, 0.25, 0.1021]], "relaxed_in": "r²SCAN+U (U = 2.5 eV on Fe)", "starting_structure": "a measured one from the Crystallography Open Database", "slab": {"atoms": 80, "thickness_A": 23.1, "surface_cell": {"a": 3.03, "b": 9.99, "gamma": 90.0}}}, "values": {"surface_energy_J_per_m2": 1.17, "ionisation_energy_eV": 7.1, "electron_affinity_eV": 4.78, "ionisation_energy_hse06_eV": 7.9, "electron_affinity_hse06_eV": 4.58, "gap_at_face_eV": 0.62, "filled_surface_states_above_valence_top_eV": 1.53, "empty_surface_states_below_conduction_bottom_eV": 0.16, "tensile_surface_stress_averaged_over_directions_N_per_m": 0.0, "outer_atoms_move_out_from_slab_middle_A": {"H": -0.02}, "moment_within_spheres_of_topmost_atoms_μB": {"Fe": 3.71}, "their_moment_within_spheres_in_the_crystal_μB": {"Fe": 3.92}}, "measured": ["Measured on FeOOH (lepidocrocite (γ), Cmcm): mean surface energy 0.62 J/m² (surface enthalpy, unhydrated surface)."], "ground_state": {"method": "r²SCAN+U", "program": "dft", "energy_above_hull_meV_per_atom": 0, "magnetic_order": "antiferromagnetic"}, "run_times": {"this_property": ["The learned potential PET-OMat, first guess at the structure, which DFT may not use (16 atoms): 12 s on 4 vCPUs (AMD EPYC).", "The learned potential PET-OMat, screening and relaxations of candidate slabs, 4 runs: from 98 s (at most 96 atoms, 1 face) to 6.7 min (at most 96 atoms, 12 faces) on 16 vCPUs, summing to 15 min.", "r²SCAN+U relaxation in a fixed cell, 10 runs (spin-polarised, cell with vacuum): from 44 s (32 atoms, 24 k-points, 6 steps) to 8.0 min (80 atoms, 48 k-points, 6 steps) on 16 vCPUs (Intel Xeon), summing to 32 min.", "r²SCAN+U single point, 13 runs (spin-polarised): from 20 s (16 atoms, 240 k-points) to 10 min (80 atoms, 90 k-points, cell with vacuum) on 16 vCPUs, summing to 31 min.", "r²SCAN+U single point, 2 runs (spin-polarised): 24 s (16 atoms, 105 k-points) and 35 s (32 atoms, 12 k-points, cell with vacuum) on 4 vCPUs (Intel Xeon).", "r²SCAN+U single point with band energies, 3 runs (spin-polarised, cell with vacuum): from 1.8 min (48 atoms, 35 k-points, bands at 37 k-points) to 6.1 min (80 atoms, 90 k-points, bands at 23 k-points) on 16 vCPUs (Intel Xeon), summing to 10 min.", "r²SCAN+U single point with band energies (16 atoms, 64 k-points, bands at 1 k-point, spin-polarised): 21 s on 4 vCPUs (Intel Xeon).", "HSE06 single point with band energies (16 atoms, 64 k-points, bands at 1 k-point, spin-polarised): 46 s on 16 vCPUs (AMD EPYC).", "HSE06 single point, 4 runs (spin-polarised, cell with vacuum): from 61 s (32 atoms, 12 k-points) to 5.0 min (48 atoms, 14 k-points) on 16 vCPUs (Intel Xeon), summing to 14 min.", "Together these used 28 vCPU-hours.", "These runs were for 4 cuts of its faces together."]}}